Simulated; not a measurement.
{"formula": "PdPtSb4", "space_group": "P2_1/c", "property": "plasma frequency and Fermi velocity", "method": {"name": "r²SCAN", "program": "The DFT code and BoltzTraP2 26.3.1", "known_error": "In our tests on 28 metals, its plasma frequencies missed the measured ones by 13% in the median and were mostly too high, most of all in the magnets Fe and FeSn, at 1.7 and 2.6 times the measured."}, "notes": ["BoltzTraP2 interpolated the bands from 550 irreducible k-points. The sums over the Fermi surface are at 300 K, without spin–orbit coupling. The plasma frequency is Drude's, unscreened. All electrons are taken to have one mean free path λ, which isn't calculated. Correlations that make electrons heavier are left out."], "structure": {"cell": {"a": 6.514, "b": 6.516, "c": 6.513, "beta": 90.2}, "sites": [["Pd", "2a", 0, 0, 0], ["Pt", "2d", 0.5, 0, 0.5], ["Sb", "4e", 0.1256, 0.1264, 0.3759], ["Sb", "4e", 0.3751, 0.6245, 0.3742]], "relaxed_in": "r²SCAN", "starting_structure": "a calculated one from the Alexandria database"}, "values": {"plasma_frequency_eV": 2.14, "rms_fermi_velocity_1e5_m_per_s": 4.42, "resistivity_times_mean_free_path_1e-16_ohm_m2": 50.4, "lowest_plasma_frequency_eV": 2.05, "highest_plasma_frequency_eV": 2.19, "resistivity_times_mean_free_path_along_best_axis_1e-16_ohm_m2": 48.5, "resistivity_times_mean_free_path_along_worst_axis_1e-16_ohm_m2": 53.5}, "ground_state": {"method": "r²SCAN", "program": "dft", "energy_above_hull_meV_per_atom": 3, "magnetic_order": "none"}, "notes_on_the_results": {"notes": ["The plasma frequency is 2.19 eV at 21° from [101], 2.16 along b and 2.05 at 21° from [10−1], with a root mean square of 2.14. On their own k-mesh, these sums have 0.21 states per eV and atom at the Fermi level.", "The resistivity times λ is 48.5 × 10⁻¹⁶ Ω m² at 22° from the normal to the ab plane, 49.3 along b and 53.5 at 22° from a, with a harmonic mean of 50.4."]}, "run_times": {"this_property": ["r²SCAN single point with band energies, 5 runs (12 atoms, 168 k-points): from 14 s (bands at 78 k-points) to 35 s (bands at 550 k-points) on 16 vCPUs (AMD EPYC), summing to 2.1 min.", "BoltzTraP2, band interpolation and Boltzmann transport, 3 runs (12 atoms, 7 bands): from 4 s (78 irreducible k-points) to 5 s (550 irreducible k-points) on 4 vCPUs (AMD EPYC), summing to 13 s.", "Together these used 34 vCPU-minutes."]}}